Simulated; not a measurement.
{"formula": "MnPd6As", "space_group": "P4/mmm", "property": "optical response and colour of a metal", "method": {"name": "r²SCAN", "program": "dft", "known_error": "In our tests on 21 metals, its reflectance near 633 nm missed the measured one by 4 percentage points in the median, but by 19 to 28 in copper, TiN and AuAl₂, and in an earlier test by 38 in VN."}, "notes": ["The spectrum is that of independent particles, without local fields or spin–orbit coupling. The free electrons' damping isn't calculated, but taken as 0.1 eV. The transitions between bands are smeared by 0.1 eV, and their lifetimes, which would smooth peaks and dips, are left out.", "A reflectance is a flat surface's at normal incidence, and the colour is that of its mirror reflection in daylight. They and ε are means over polarisations. The film is free-standing and has that mean ε, and the sunlight is AM1.5G. The sphere is far smaller than the wavelength, and a value for a range is a mean over photon energy.", "These are the figures of the magnetic order that is given, and can change much with that order. The plasma energy and colour can be far off if the moments are false.", "The lowest plasmon is taken as the first energy at which ε₁ rises through zero with an ε₂ under 2, or under 5 if that zero is sharp.", "The remaining notes are on the crystal's structure and ground state.", "r²SCAN can give a metal moments that are too large, or that the real one lacks, and can choose the wrong order."], "values": {"unscreened_plasma_energy_of_free_electrons_eV": 3.95, "least_unscreened_plasma_energy_over_polarisations_eV": 3.77, "polarisation_of_plasmon_and_onset": "along c", "lowest_plasmon_eV": null, "interband_onset_eV": null, "reflectance_percent": {"450 nm": 63, "550 nm": 63, "633 nm": 61, "650 nm": 61}, "permittivity_at_633_nm": {"ε1": -1.6, "ε2": 30}, "interband_ε2": {"0.5 eV": 57, "0.75 eV": 53, "1 eV": 54, "1.25 eV": 41, "1.5 eV": 32, "2 eV": 29, "3 eV": 14, "5 eV": 6.1}, "plasmonic_quality_−ε1/ε2_at_633_nm": 0.05, "colour_CIELAB": {"L*": 83, "a*": -2, "b*": 0, "C*": 2}, "sunlight_absorbed_by_an_opaque_piece_percent": 36, "daylight_through_a_10_nm_film_percent": 15, "width_of_hyperbolic_range_eV": 0.0, "absorption_of_a_small_sphere_in_water_um2_per_um3": {"400 to 700 nm": 12, "700 to 1350 nm": 3.9}, "mean_interband_ε2_from_800_to_2500_nm": 48}, "structure": {"cell": {"a": 3.9, "c": 7.873}, "sites": [["Mn", "1a", 0, 0, 0], ["Pd", "1c", 0.5, 0.5, 0], ["Pd", "1d", 0.5, 0.5, 0.5], ["Pd", "4i", 0, 0.5, 0.2507], ["As", "1b", 0, 0, 0.5]], "relaxed_in": "r²SCAN", "starting_structure": "a calculated one from the Alexandria database"}, "ground_state": {"method": "r²SCAN", "program": "dft", "energy_above_hull_meV_per_atom": 105, "magnetic_order": "ferromagnetic"}, "notes_on_the_results": {"notes": ["The free electrons' plasma energy is 3.95 eV (3.8 across c and 4.3 along c). The plasmon is given for light polarised along c, where the crystal conducts best. That polarisation's ε₁ first rises through zero at 0.70 eV, but with an ε₂ of 53 that is too damped to count as a plasmon. That polarisation has no plasmon up to 24 eV.", "Up to 8 eV, the mean ε₂ of the transitions between bands has a local peak of 58 at 0.6 eV. For light polarised along c, the ε₂ of the transitions between bands is already over 1 at 0.3 eV, the lowest energy that is looked at, so no onset is given.", "The absorption of a small sphere of it in water has no strong, clear peak between 0.5 and 5 eV, but rises to 85 μm² per μm³ by 5 eV. The sphere's plasmon needs ε₁ near −3.5 and a small ε₂.", "From 1.49 eV to 1.92 eV, ε₁ is negative for one polarisation and positive for another, and that is the widest of several such stretches. But to count as hyperbolic it has to be larger in size than ε₂ in both, and no such range is 0.05 eV wide. Within that stretch it comes nearest at 1.68 eV, where ε is 3.3 + 30i across c and −8.2 + 30i along c."]}, "run_times": {"this_property": ["r²SCAN single point with independent-particle optics (8 atoms, 784 k-points, 196-point k-mesh for the optics, 144 bands, k·p interpolation between the k-points, spin-polarised): 3.1 min on 4 vCPUs (AMD EPYC)."]}}